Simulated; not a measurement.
{"formula": "AgGaTe2", "space_group": "I-42d", "property": "the phonon spectrum, its stability, and the vibrational entropy and zero-point energy", "method": {"name": "harmonic phonons, starting from the crystal as relaxed in r²SCAN+rVV10", "program": "dft", "settings": {"functional": "PBEsol"}, "run_in": "PBEsol", "as_run": ["The crystal was first relaxed again in that method, from 30.15 to 29.82 Å³ per atom."], "by_quantity": ["standard entropy: PBEsol, harmonic, at 298 K, on the crystal relaxed again in that", "heat capacity: PBEsol, harmonic, at constant volume, at 298 K, on the crystal relaxed again in that", "highest phonon at Γ without LO–TO splitting: PBEsol, harmonic, on the crystal relaxed again in that"], "in_general": "Force constants come from frozen waves, after relaxing the crystal again if the functional is another, and the LO–TO splitting from Born charges. Anharmonicity is left out, so a structure that heat keeps stable can have imaginary modes. Soft modes depend strongly on the cell, and therefore on the functional. Nine in ten simple crystals' entropies lie within 6% of measured ones (76 tests; CRC Handbook; Robie and Hemingway, 1995). The DFT code gives the forces and Born charges. Our own scripts find the force constants and frequencies at the calculated wavevectors. phonopy interpolates between them, and the scripts sum over its modes."}, "notes": ["Dispersion: every mode's frequency in cm⁻¹ along three lines from Γ, in the reciprocal axes of the conventional cell, up to the wave that doubles the primitive cell. A point with * is interpolated."], "caution": "Some of these results are doubtful; see the notes after them.", "structure": {"cell": {"a": 6.327, "c": 12.05}, "sites": [["Ag", "4a", 0, 0, 0], ["Ga", "4b", 0, 0, 0.5], ["Te", "8d", 0.2684, 0.25, 0.125]], "relaxed_in": "r²SCAN+rVV10", "starting_structure": "a measured one from the Crystallography Open Database"}, "values": {"has_no_imaginary_phonon_by_PBEsol": true, "lowest_optical_phonon_at_Γ_(negative_if_imaginary)_by_PBEsol_in_cm⁻¹": 31, "highest_phonon_at_Γ_without_the_LO_shift_by_PBEsol_in_cm⁻¹": 200, "lowest_phonon_among_the_waves_that_double_the_cell_(negative_if_imaginary)_by_PBEsol_in_cm⁻¹": 29, "most_imaginary_phonon_(negative_or_0_if_there_is_none)_by_PBEsol_in_cm⁻¹": 0, "top_of_the_phonon_spectrum_by_PBEsol_in_cm⁻¹": 211, "mean_phonon_frequency_by_PBEsol_in_cm⁻¹": 116, "ratio_of_the_lowest_phonon_gap's_upper_edge_to_its_lower_(1_if_there_is_no_gap)_by_PBEsol": 1.28, "zero-point_energy_by_PBEsol_in_meV_per_atom": 21.6, "vibrational_entropy_at_298_K_by_PBEsol_in_J/(K·mol_of_atoms)": 44.3, "harmonic_heat_capacity_at_298_K_by_PBEsol_in_J/(K·mol_of_atoms)": 24.1}, "notes_on_the_results": {"notes": ["Harmonic phonons with PBEsol, by frozen waves at 4 distinct wavevectors, interpolated by phonopy from a superlattice that is at least 12 Å across. The crystal was first relaxed again in that method, from 30.15 to 29.82 Å³ per atom. With so small a gap the electrons are smeared by 0.15 eV, as a metal's are, which can put some of them across it. The band gap in PBEsol is too small for Born charges, so the LO–TO splitting is left out near Γ, and the top of each band of modes may be too low.", "Structure in PBEsol: {\"group\": \"I-42d\", \"cell\": {\"a\": 6.275, \"c\": 12.118}, \"sites\": [[\"Ag\", \"4a\", 0, 0, 0], [\"Ga\", \"4b\", 0, 0, 0.5], [\"Te\", \"8d\", 0.2637, 0.25, 0.125]]} Neighbours: Ag has 4 Te at 2.74 Å [AgTe₄ tetrahedron]. Ga has 4 Te at 2.64 Å [GaTe₄ tetrahedron]. Te has 2 Ga at 2.64 Å and 2 Ag at 2.74 Å.", "Stability: no mode is imaginary at the wavevectors that were calculated, and the interpolation finds none between them, though it can miss a weak instability to a uniform strain.", "At Γ the optical modes are at 31 (×2), 53, 59, 64 (×2), 119 (×2), 127, 128, 132, 137, 140, 144 (×2), 193 (×2), 194, 200 and 200 (×2) cm⁻¹. The whole spectrum's top is 211 cm⁻¹.", "On the zone's boundary, where a wave doubles the cell, the lowest mode at each point is 29 cm⁻¹ at q = (0, 0, 1), 30 cm⁻¹ at q = (1/2, 1/2, 0) and 33 cm⁻¹ at q = (1/2, 0, 1/2). The softest has 56% of its kinetic energy on Ag and 44% on Te. Ag moves furthest. Here q is in the reciprocal axes of the conventional cell.", "Branches, with each element's share of their kinetic energy: 18 from 0 to 149 cm⁻¹ (56% Te, 33% Ag, 11% Ga); 6 from 190 to 211 cm⁻¹ (67% Ga, 33% Te). The gap between them is 41 cm⁻¹ wide, and the frequency of its upper edge is 1.28 times that of its lower edge.", "The mean frequency is 116 cm⁻¹. By element it is 86 for Ag, 156 for Ga and 112 for Te. At 298 K the root-mean-square displacement along one axis, averaged over all directions, is 0.160 Å for Ag, 0.122 Å for Ga and 0.122 Å for Te.", "The zero-point energy is 21.6 meV per atom, and the vibrational free energy, with it, is −57 meV per atom at 298 K, −226 at 600 K and −509 at 1000 K. At 298 K the entropy is 44.3 and the heat capacity at constant volume 24.1 J/(K·mol of atoms), which is 97% of 3R. These leave out anharmonicity and thermal expansion.", "Along (ζ, 0, 0), ζ = 0: 0 (×3), 31 (×2), 53, 59, 64 (×2), 119 (×2), 127, 128, 132, 137, 140, 144 (×2), 193 (×2), 194, 200, 200 (×2); ζ = 1/4*: 22, 26, 35, 36, 42, 51, 58, 64, 64, 111, 113, 126, 128, 134, 135, 141, 144, 146, 191, 194, 195, 198, 202, 204; ζ = 1/2*: 34, 37, 38, 43, 52, 56, 58, 62, 81, 98, 104, 120, 125, 134, 140, 143, 145, 148, 191, 194, 195, 202, 202, 209; ζ = 3/4*: 32, 36, 40, 44, 46, 49, 51, 56, 87, 91, 110, 121, 130, 136, 140, 141, 144, 147, 192, 194, 200, 200, 207, 211; ζ = 1: 29 (×2), 39 (×2), 44 (×2), 48 (×2), 85 (×2), 123 (×2), 138 (×2), 139 (×2), 142 (×2), 191 (×2), 203 (×2), 210 (×2).", "Along (ζ, ζ, 0), ζ = 0: as above; ζ = 1/8*: 16, 17, 30, 33, 35, 52, 58, 63, 64, 114, 116, 129, 130, 131, 136, 139, 144, 145, 192, 194, 194, 199, 201, 202; ζ = 1/4*: 27, 30, 34, 36, 47, 56, 58, 62, 63, 109, 112, 124, 130, 135, 139, 139, 144, 146, 192, 194, 196, 198, 203, 204; ζ = 3/8*: 31, 33, 34, 36, 44, 45, 55, 62, 84, 108, 113, 118, 131, 138, 139, 143, 143, 144, 193, 194, 199, 199, 204, 204; ζ = 1/2: 30 (×2), 34 (×2), 40 (×2), 59 (×2), 100 (×2), 116 (×2), 135 (×2), 141 (×2), 144 (×2), 194 (×2), 201 (×2), 203 (×2).", "Along (0, 0, ζ), ζ = 0: as above; ζ = 1/4*: 10 (×2), 22, 32 (×2), 52, 57, 62 (×2), 120 (×2), 125, 128, 129, 140, 140, 144 (×2), 192 (×2), 195, 201, 202 (×2); ζ = 1/2*: 20 (×2), 33 (×2), 40, 52, 53, 58 (×2), 115, 121 (×2), 131, 131, 141, 142, 143 (×2), 192 (×2), 198, 202, 206 (×2); ζ = 3/4*: 27 (×2), 35 (×2), 44, 47, 53 (×2), 68, 101, 122 (×2), 135, 135, 140, 141, 143 (×2), 191 (×2), 201, 203, 209 (×2); ζ = 1: 29 (×2), 39 (×2), 44 (×2), 48 (×2), 85 (×2), 123 (×2), 138 (×2), 139 (×2), 142 (×2), 191 (×2), 203 (×2), 210 (×2)."], "on_the_method": {"caveats": ["The band gap in PBEsol is too small for Born charges, so the LO–TO splitting is left out near Γ, and the top of each band of modes may be too low."]}}, "run_times": {"this_calculation": ["PBEsol single point, 4 runs (8 atoms): from 3 s (36 k-points) to 14 s (8×8×8 k-mesh) on 4 vCPUs (AMD EPYC), summing to 30 s.", "PBEsol single point, 31 runs: from 14 s (8 atoms, 8×8×8 k-mesh) to 47 s (16 atoms, 256 k-points) on 16 vCPUs (AMD EPYC), summing to 18 min.", "PBEsol relaxation (8 atoms, 75 k-points, 5 steps): 19 s on 4 vCPUs (AMD EPYC).", "phonopy, phonon spectrum and thermal properties from given force constants (8 atoms): 1 s on 4 vCPUs (AMD EPYC).", "phonopy, phonon dispersion from given force constants (8 atoms): 1 s on 4 vCPUs (AMD EPYC).", "Together these used 4.8 vCPU-hours."]}}